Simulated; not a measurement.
{"reaction": "BH2(NH2) → BH(NH2) + H", "what": "Loss of H from aminoborane as a radical, in the gas", "ligands": {"NH2": "amido"}, "about": "Each species is calculated as one uncharged molecule in vacuum, in its lowest form found, whatever its form in a real solid, liquid or vapour. Molecules are chosen to fill series, and some have never been made.", "series": ["Loss of H from MH2(NH2) as a radical, in the gas", "Loss of X from B(NH2)X2 as a radical, in the gas", "Loss of H from BH2Z as a radical, in the gas"], "method": {"program": "The DFT code, in Gaussian basis sets, with all electrons and scalar relativity (X2C).", "structures": "Shapes, conformers and spins were searched with the learned potential OrbMol-v2. The lowest few of each spin were then relaxed in PBE0-D3(BJ), which also gave the harmonic vibrations. That used x2c-TZVPPall on C and H, and the energies' basis on other atoms.", "energies": "Single points on those structures, each with a search for lower electronic states, in x2c-TZVPPall (quadruple zeta from K on) with added diffuse functions, and with no counterpoise correction. Open shells are unrestricted, and so is a singlet where that lowers it. Each species has the spin that is lowest in ωB97M-V, which is the main method. ωB97M(2) is a double hybrid.", "CCSD(T)": "On restricted Hartree–Fock orbitals, in x2c-TZVPPall, plus MP2's change on going to x2c-QZVPPall with added diffuse functions. Hf to Hg instead have cc-pwCVTZ-PP and cc-pwCVQZ-PP, with core potentials. The valence is correlated, with any shells just under it, and the rest is frozen. It isn't extrapolated to a complete basis.", "thermal_terms": "An ideal gas at 1 bar, of rigid rotors with PBE0-D3(BJ)'s unscaled harmonic vibrations. The entropy of modes under about 100 cm⁻¹ is damped by Grimme's formula. Only one conformer counts, so entropies and free energies of floppy molecules are rough. All the methods share these terms, and the spin–orbit shift.", "charges_and_bond_orders": "Intrinsic charges and spin populations come from the DFT code's own form of intrinsic atomic orbitals, and bond orders are Wiberg–Mayer indices in similar orbitals.", "spin_orbit_coupling": "Only degenerate radicals' first-order lowering is counted, from their PBE0 orbitals, or for a free atom from the DFT code's built-in PBE atom."}, "check_against_measurements": "This reaction counts as unchecked, as the check had too few cases like it. On 36 measured main-group bond enthalpies (nearly all to H, halogens or alkyls, and none of them to Ga or In), ωB97M-V is off by a mean of 10 kJ/mol (3.1%), and passes the marks that were set beforehand.", "check_of_the_search": "Of 139 random reactions that were searched again, with 2.5 times the effort and other random starts, 0 of 263 species and 2 of 32 saddles came out over 4 kJ/mol lower. The largest fall in a barrier was 41 kJ/mol (13%). The reaction enthalpies moved by a mean of 0.1 kJ/mol (0.04%). That leaves out 1 whose repeat hadn't ended.", "products_less_reactants": {"enthalpy_at_298_K_kJ_per_mol": {"ωB97M-V": 448.3, "PBE0-D3(BJ)": 425.9, "r²SCAN-D4": 421.9, "ωB97M(2)": 445.2, "CCSD(T)": 443.3}, "agreement": "The 5 values agree on its sign. They span 26 kJ/mol, or 6% of ωB97M-V's.", "its_parts_kJ_per_mol": {"ωB97M-V electronic energy": 472.3, "spin–orbit shift": 0.0, "PBE0-D3(BJ) zero-point energy": -30.2, "heating to 298 K": 6.1}, "PBE0-D3(BJ)_entropy_at_298_K_J_per_mol_K": 122, "ωB97M-V_Gibbs_energy_at_1_bar_kJ_per_mol": {"298 K": 412, "500 K": 386, "700 K": 360}, "D3(BJ)_dispersion's_part_of_PBE0's_value_kJ_per_mol": 0.7}, "the_broken_bond_in_PBE0-D3(BJ)": {"ligand": "H", "distances_Å": {"B–H": 1.196}, "bond_order": 0.98, "relaxed_force_constant_N_per_m": 371, "ligand's_intrinsic_charge_e": 0.01, "ligand's_Bader_charge_e": -0.64, "electronic_energy_to_part_the_unrelaxed_fragments_kJ_per_mol": 451, "their_relaxation_afterwards_kJ_per_mol": {"the rest": -2, "the ligand": 0}}, "ceilings_on_the_rate": {"method": "A rough ceiling, as no path was searched: the equilibrium constant, times the rate at which the two products would rejoin if every collision of hard spheres 5 Å across did so, and at most kT/h. A barrier to rejoining, a change of spin or the need to line up makes the real rate lower, perhaps by powers of ten. It's the forward rate alone, in the high-pressure limit, so a small molecule at a reactor's pressure can be far slower, and a surface far faster. The rates aren't checked against measurements, and an error of 10 kJ/mol changes one 8-fold at 300 °C. The methods share their entropies, whose error can be tenfold too, and isn't in the spread.", "200 °C": {"log10_of_the_rate_per_s": {"ωB97M-V": -32.4, "PBE0-D3(BJ)": -30.0, "r²SCAN-D4": -29.5, "ωB97M(2)": -32.1, "CCSD(T)": -31.9}, "spread_across_methods_in_powers_of_ten": 2.9, "in_ωB97M-V": {"set_by": "the products' parting", "ΔH_kJ_per_mol": 451, "log10_of_the_prefactor_of_exp(−ΔH/RT)_per_s": 17.4}}, "300 °C": {"log10_of_the_rate_per_s": {"ωB97M-V": -23.8, "PBE0-D3(BJ)": -21.7, "r²SCAN-D4": -21.4, "ωB97M(2)": -23.5, "CCSD(T)": -23.3}, "spread_across_methods_in_powers_of_ten": 2.4, "in_ωB97M-V": {"set_by": "the products' parting", "ΔH_kJ_per_mol": 452, "log10_of_the_prefactor_of_exp(−ΔH/RT)_per_s": 17.5}}, "400 °C": {"log10_of_the_rate_per_s": {"ωB97M-V": -17.7, "PBE0-D3(BJ)": -15.9, "r²SCAN-D4": -15.6, "ωB97M(2)": -17.4, "CCSD(T)": -17.3}, "spread_across_methods_in_powers_of_ten": 2.0, "in_ωB97M-V": {"set_by": "the products' parting", "ΔH_kJ_per_mol": 453, "log10_of_the_prefactor_of_exp(−ΔH/RT)_per_s": 17.5}}}, "species": [{"species": "BH2(NH2)", "name": "aminoborane", "formula": "H4BN", "spin": "singlet", "starts_relaxed": {"by the learned potential": 24, "by DFT, until clearly higher": 3}, "in_PBE0-D3(BJ)": {"bonds_to_the_centre": [{"ligand": "H", "count": 2, "distances_Å": {"B–H": 1.196}, "bond_order": 0.98, "relaxed_force_constant_N_per_m": 371, "ligand's_intrinsic_charge_e": 0.01}, {"ligand": "NH2", "count": 1, "distances_Å": {"B–N": 1.385}, "bond_order": 1.49, "relaxed_force_constant_N_per_m": 692, "ligand's_intrinsic_charge_e": -0.03}], "angles_degrees": {"H–B–H": [122], "H–B–N": [119]}, "centre's_charge_e": {"intrinsic": 0.01, "Bader": 2.0}, "dipole_moment_D": 1.91, "highest_filled_level_eV": -8.71, "orbital_gap_eV": 8.51, "zero_point_energy_kJ_per_mol": 126.3, "entropy_at_298_K_J_per_mol_K": 228, "strongest_harmonic_infrared_bands_[cm⁻¹,km/mol]": [[624, 175], [1370, 58], [1644, 79], [2576, 96], [2658, 158]], "atoms_Å": "B 0.000 0.000 0.000; H -0.221 0.830 -0.833; H 0.956 -0.716 -0.055; N -0.879 -0.136 1.062; H -1.702 0.431 1.172; H -0.756 -0.810 1.797"}}, {"species": "BH(NH2)", "name": "amidohydridoboron", "formula": "H3BN", "spin": "doublet", "⟨S²⟩_in_ωB97M-V": 0.752, "starts_relaxed": {"by the learned potential": 24, "by DFT, until clearly higher": 3}, "in_PBE0-D3(BJ)": {"bonds_to_the_centre": [{"ligand": "H", "count": 1, "distances_Å": {"B–H": 1.195}, "bond_order": 0.98, "relaxed_force_constant_N_per_m": 371, "ligand's_intrinsic_charge_e": 0.01}, {"ligand": "NH2", "count": 1, "distances_Å": {"B–N": 1.374}, "bond_order": 1.51, "relaxed_force_constant_N_per_m": 706, "ligand's_intrinsic_charge_e": -0.03}], "angles_degrees": {"H–B–N": [125]}, "centre's_charge_e": {"intrinsic": 0.02, "Bader": 1.4}, "centre's_intrinsic_spin_population": 0.98, "dipole_moment_D": 2.26, "highest_filled_level_eV": -5.43, "orbital_gap_eV": 4.59, "zero_point_energy_kJ_per_mol": 96.1, "entropy_at_298_K_J_per_mol_K": 236, "strongest_harmonic_infrared_bands_[cm⁻¹,km/mol]": [[608, 168], [1342, 41], [1620, 59], [2627, 100], [3674, 49]], "atoms_Å": "B 0.000 0.000 0.000; H 0.208 -0.913 -0.741; N -0.965 0.961 -0.182; H -1.116 1.720 0.461; H -1.594 0.981 -0.972"}}, {"species": "H", "name": "hydrogen atom", "formula": "H", "smiles": "[H]", "spin": "doublet", "⟨S²⟩_in_ωB97M-V": 0.75}], "run_times": ["search over shapes, conformers and spins, with the learned potential OrbMol-v2, 2 runs (5 to 6 atoms): 12 to 17 s each on 4 vCPUs (AMD EPYC).", "PBE0-D3(BJ) relaxations and vibrations, in the DFT code, 3 runs (1 to 6 atoms): 4 to 83 s each on 4 vCPUs (AMD EPYC, Intel Xeon).", "single points in four functionals, with PBE0's charges and bond orders, in the DFT code, 3 runs (1 to 6 atoms): 7 to 31 s each on 4 vCPUs (AMD EPYC, Intel Xeon).", "CCSD(T) in a triple-zeta basis, and MP2 in a quadruple-zeta one, in the DFT code, 3 runs (1 to 6 atoms): 2 to 12 s each on 4 vCPUs (AMD EPYC).", "PBE0-D3(BJ) single points of the two unrelaxed fragments, in the DFT code (5 atoms): 6 s on 4 vCPUs (AMD EPYC)."]}